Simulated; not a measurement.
{"formula": "Nb4AlC3", "space_group": "P6_3/mmc", "property": "relaxed structure and ground state", "method": {"name": "PBE+D3", "program": "dft", "in_general": "The crystal is relaxed with density functional theory in a plane-wave PAW code, using PBE+D3, with spin. That is PBE, a GGA functional, with the D3(BJ) correction for dispersion forces. DFT starts from a learned potential's guess (PET-MAD or PET-OMat) where that lies near the starting structure, and from the starting structure too where the guess goes far. A few collinear magnetic orders are tried wherever a moment survives, and the relaxation keeps the starting symmetry unless such an order lowers it. All this is at 0 K, for perfectly ordered crystals, without zero-point energy, spin–orbit coupling or a Hubbard U."}, "structure": {"cell": {"a": 3.12, "c": 24.059}, "sites": [["Nb", "4e", 0, 0, 0.1576], ["Nb", "4f", "1/3", "2/3", 0.0552], ["Al", "2c", "1/3", "2/3", 0.25], ["C", "2a", 0, 0, 0], ["C", "4f", "1/3", "2/3", 0.6086]], "relaxed_in": "PBE+D3", "starting_structure": "a calculated one from the Materials Project", "before_relaxation": {"space_group": "P6_3/mmc", "cell": {"a": 3.16, "c": 24.365}, "sites": [["Nb", "4e", 0, 0, 0.1572], ["Nb", "4f", "1/3", "2/3", 0.0552], ["Al", "2c", "1/3", "2/3", 0.25], ["C", "2a", 0, 0, 0], ["C", "4f", "1/3", "2/3", 0.6087]]}}, "values": {"volume_Å3_per_atom": 12.68, "density_g_per_cm3": 7.12, "formation_energy_eV_per_atom": -0.6, "band_gap_eV": 0.0, "magnetic_order": "none"}, "notes_on_the_results": {"notes": ["Relaxed Nb₄AlC₃: space group P6_3/mmc, 16 atoms in the primitive cell, 12.68 Å³ per atom, 7.12 g/cm³", "Neighbours: Nb1 has 3 C at 2.15 Å, 3 Al at 2.86 Å and 9 Nb (3 at 3.05 and 6 at 3.12 Å). Nb2 has 6 C (3 at 2.21 and 3 at 2.24 Å) and 12 Nb (3 at 3.05, 6 at 3.12 and 3 at 3.21 Å) [NbC₆ octahedron]. Al has 6 Nb at 2.86 Å and 6 Al at 3.12 Å [anticuboctahedron]. C1 has 6 Nb at 2.24 Å. C2 has 6 Nb (3 at 2.15 and 3 at 2.21 Å).", "Formation energy: −0.600 eV per atom, from bcc Nb (space group Im-3m), fcc Al (space group Fm-3m) and graphite (space group P6_3/mmc).", "Magnetism: no moments. No lower state came from starting with parallel spins.", "Band gap (PBE+D3): none, so it is a metal. Its electrons could fill whole bands, but these overlap the next by at least 1.48 eV. The density of states at the Fermi level, averaged over about 0.1 eV, is 0.28 per eV per atom."]}, "run_times": {"this_calculation": ["PBE+D3 single point, 5 runs (16 atoms): from 5 s (49 k-points, spin-polarised) to 12 s (512 k-points) on 4 vCPUs (AMD EPYC), summing to 44 s.", "PBE+D3 relaxation (16 atoms, 288 k-points, 5 steps): 6 s on 16 vCPUs (AMD EPYC).", "PBE+D3 single point with band energies (16 atoms, 338 k-points, bands at 116 k-points): 10 s on 16 vCPUs (Intel Xeon).", "s-dftd3, D3 dispersion energies at several volumes (16 atoms): 1 s on 4 vCPUs (AMD EPYC).", "Together these used 7.3 vCPU-minutes."]}}